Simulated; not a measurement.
{"formula": "V3W2O12", "space_group": "Pbcn", "property": "magnetic ground state among collinear orders", "method": {"name": "r²SCAN+U (U = 1 eV on V and 3 eV on W)", "program": "dft", "known_error": "On oxides and halides with a U in our tests, it told rightly whether a magnet has a net moment or is an antiferromagnet in 158 of 184, missed measured ordered moments by 0.3 μB on average, and gave an order to 10 of 11 that really have none. Its competing phases and elements may have used any of our builds. Put on one zero, their energies agreed within 0.13 meV per atom in nine of ten, but about one magnetic run in fifty ended in another state."}, "notes": ["The moments are spins alone, and a site's is that within a sphere whose radius is about 0.4 of its atom's shortest bond. That holds only a third to three quarters of a 4d or 5d ion's spin.", "A label such as V2 counts that element's sites, in the structure's order.", "The values with spin–orbit coupling rest on a further run, with no atom moved and the spins started along c. All the others leave it out.", "The polarisation is averaged over about 0.1 eV.", "The magnetic orders were compared without spin–orbit coupling, which is strong on W, and can change which is lowest.", "A U can give moments to a compound with one d electron that really has none, as it does the metal SrVO₃, and VO₂, whose ions really pair."], "caution": "Some of these results are doubtful; see the notes after them.", "values": {"magnetic_order": "ferromagnetic", "kind_of_order_is_decided_in_this_method": true, "net_moment_μB_per_formula_unit": 3.0, "magnetisation_T": 0.13, "site_moments_μB": {"V2": 0.61, "V1": 0.34, "W": 0.34, "O5": -0.07, "O4": -0.07, "O6": -0.06, "O1": -0.07, "O2": -0.05, "O3": -0.05}, "spin_polarisation_at_fermi_level_percent": 100, "whole_band_gap_of_the_insulating_spin_eV": 3.3, "with_spin_orbit": {"sizes_of_spin_moments_μB": {"V": {"from": 0.33, "to": 0.6}, "W": 0.34}, "net_spin_moment_μB_per_formula_unit": 2.96}, "without_it_on_the_same_k_points": {"sizes_of_spin_moments_μB": {"V": {"from": 0.34, "to": 0.61}, "W": 0.34}, "net_spin_moment_μB_per_formula_unit": 3.0}, "list_of_orders": [{"order": "parallel spins", "energy_meV_per_magnetic_atom": 0}, {"order": "spins opposed in none of the V2–W pairs at 3.54 Å, none at 3.56 Å, half at 3.58 Å and half of the V1–V2 pairs at 4.82 Å", "energy_meV_per_magnetic_atom": 18.3}, {"order": "spins opposed in none of the V2–W pairs at 3.54 Å, none at 3.56 Å, all at 3.58 Å and all of the V1–V2 pairs at 4.82 Å", "energy_meV_per_magnetic_atom": 35}]}, "structure": {"cell": {"a": 12.837, "b": 9.159, "c": 9.223}, "sites": [["V", "4c", 0, 0.0274, 0.25], ["V", "8d", 0.1426, 0.3898, 0.6121], ["W", "8d", 0.1187, 0.2508, 0.9689], ["O", "8d", 0.0242, 0.3167, 0.561], ["O", "8d", 0.0692, 0.1373, 0.1325], ["O", "8d", 0.0846, 0.0816, 0.846], ["O", "8d", 0.1401, 0.421, 0.0828], ["O", "8d", 0.1615, 0.3499, 0.7955], ["O", "8d", 0.2449, 0.3161, 0.5077]], "relaxed_in": "r²SCAN+U (U = 1 eV on V and 3 eV on W)", "starting_structure": "a calculated one from the Alexandria database"}, "ground_state": {"method": "r²SCAN+U", "program": "dft", "energy_above_hull_meV_per_atom": 85}, "notes_on_the_results": {"notes": ["By their coarse meshes of k-points, the list's energies can be several meV off.", "The crystal's relaxation began in space group P2_1/c with 68 atoms in the primitive cell, and ended within 0.03 Å of the higher symmetry of space group Pbcn.", "The pairs that O bridges at over 140° are V–O–W at 3.54 to 3.66 Å (150 to 171°).", "This is the lowest state found from 25 collinear starts. The list's distances and energies, per V or W atom, are from rougher runs with fewer k-points, on the structure relaxed from parallel spins. With the two compared states relaxed and with the full k-points, the best other state (spins opposed in none of the V2–W pairs at 3.54 Å, none at 3.56 Å, none at 3.58 Å and 1/3 of V1–V2 at 4.82 Å) lies 9.4 meV per V or W atom higher. The list leaves out further states, from +48 up.", "The best other state has relaxed into a structure that differs from the ground state's by a strain of up to 0.7% and shifts of up to 0.23 Å. A start with parallel spins that is relaxed from there reaches no clearly lower form.", "The electrons with a U may settle in several states, and this is the lowest that a search found in this cell.", "It is a half-metal, with its gap in the minority spin.", "The crystal comes out as a metal with its U, which suits insulators: a U favours moments, and an order of charges or orbitals that would open a gap can be missed."]}}